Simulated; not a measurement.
{"formula": "Ca2MgSi2O7", "space_group": "P-42_1m", "property": "the electronic and static permittivities, Born charges and optical vibrations at Γ", "method": {"name": "the dielectric response, starting from the crystal as relaxed in HSE06+D3", "program": "our DFT code", "run_in": "HSE06+D3", "as_run": ["Our DFT code calculated the response to a field and the vibrations at Γ by perturbation theory in HSE06+D3, for the relaxed crystal. The force constants come from a coarser k-mesh than usual, and are corrected by the change that r²SCAN shows between the two."], "by_quantity": ["birefringence: HSE06+D3, of the electrons alone, at long wavelengths; in size", "refractive index: HSE06+D3, of the electrons alone, at long wavelengths"], "in_general": "Perturbation theory gives the electronic permittivity and, except in most magnets, the Born charges. Where it can't take the ground state's functional, another stands in. Harmonic vibrations give the ions' part. Against measurements, r²SCAN's electronic permittivity was typically 5% off (HSE06's 2%), at worst 31% high or 66% low, and the top frequency 3%. Across 120 crystals, r²SCAN's static permittivity was typically 4% off below 20, and 21% above. Our DFT code gives the electrons' response and force constants. A repeat uses VASP. Our own scripts take slopes where runs give only forces or Berry phases, impose symmetry and sum rules, find the modes, and apply Gonze and Lee's formulas."}, "notes": ["Our DFT code calculated the response to a field and the vibrations at Γ by perturbation theory in HSE06+D3, for the relaxed crystal. The force constants come from a coarser k-mesh than usual, and are corrected by the change that r²SCAN shows between the two."], "structure": {"cell": {"a": 7.758, "c": 4.947}, "sites": [["Ca", "4e", 0.1676, 0.6676, 0.4953], ["Mg", "2a", 0, 0, 0], ["Si", "4e", 0.3587, 0.8587, 0.0691], ["O", "2c", 0, 0.5, 0.8134], ["O", "4e", 0.358, 0.858, 0.7469], ["O", "8f", 0.0819, 0.1839, 0.7795]], "relaxed_in": "HSE06+D3", "starting_structure": "a calculated one from the Materials Project"}, "values": {"electronic_permittivity": 2.67, "static_permittivity": 10.2, "refractive_index": 1.635, "birefringence": 0.009, "lowest_optical_vibration_at_Γ_in_cm⁻¹": 56, "highest_vibration_at_Γ_without_the_longitudinal_shift_in_cm⁻¹": 1050, "highest_vibration_at_Γ_with_the_longitudinal_shift_in_cm⁻¹": 1121}, "notes_on_the_results": {"notes": ["Electronic permittivity ε∞, with the ions held: 2.66 in the plane of a and b and 2.69 along c, with a mean of 2.67. Well below the gap and above the vibrations, the mean gives a refractive index of 1.635, and the birefringence is 0.009, with the higher index for a field along c.", "Born charges in e, as means over directions: Ca +2.39 (principal values +2.11, +2.37 and +2.70), Mg +1.92 (principal values +1.61, +2.08 and +2.08), Si +2.83, O1 −1.88 (principal values −2.77, −1.56 and −1.32), O2 −1.76 (principal values −2.22, −1.62 and −1.43), O3 −1.74 (principal values −2.01, −1.70 and −1.53).", "Static permittivity, with the ions free and the cell held: 11.9 in the plane of a and b and 6.86 along c, with a mean of 10.2. Of the 7.54 that the ions add to the mean, 3.89 comes from the vibration at 131 cm⁻¹ (kinetic energy 49% Ca and 40% O). The lowest vibration that adds 0.1 or more is at 74 cm⁻¹ (55% O and 29% Ca), and adds 0.32. The polar vibrations' mean frequency, weighted by what each adds and taken over inverse squares, is 151 cm⁻¹.", "Optical vibrations at Γ, without the longitudinal shift, run from 56 to 1050 cm⁻¹, and number 69. The lowest one's kinetic energy is 49% Ca and 47% O, and the highest one's 76% O and 24% Si. With the field that a long polar wave brings, the highest frequency in any direction is 1121 cm⁻¹, and that vibration's kinetic energy is 52% O and 48% Si."]}, "run_times": {"this_calculation": ["Our DFT code, HSE06+D3 DFPT Γ-point phonons with their ground state (24 atoms, 16 k-points): 15 min on 16 vCPUs (Intel Xeon).", "Our DFT code, r²SCAN DFPT Γ-point phonons with their ground state, 2 runs (24 atoms): 2.7 min (16 k-points) and 2.8 min (45 k-points) on 16 vCPUs.", "Our DFT code, HSE06 single point (24 atoms, 8 k-points): 16 s on 16 vCPUs (AMD EPYC).", "Our DFT code, HSE06 DFPT permittivity and Born charges with their ground state (24 atoms, 8 k-points): 2.4 min on 16 vCPUs (Intel Xeon).", "Together these used 6.1 vCPU-hours."]}}